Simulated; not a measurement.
{"formula": "Li2Bi(CO3)(PO4)", "space_group": "P2_1", "property": "spin–orbit splittings at the band edges", "method": {"name": "r²SCAN with spin–orbit coupling", "program": "dft", "known_error": "In our tests on 11 semiconductors with no atom heavier than tellurium, r²SCAN's split-off energies were typically 5% under the measured ones (in Carrier and Wei, arXiv:cond-mat/0403409), while its gaps are usually too narrow, and its spin splittings have had only one test against measurement (Sakano et al., arXiv:1205.3005)."}, "notes": ["The bands, and so the gap, were made self-consistent with spin–orbit coupling, with no atom moved.", "Coordinates of k are in the reciprocal axes of the conventional cell.", "The remaining notes are on the crystal's structure and ground state.", "With spin–orbit coupling a gap in r²SCAN is usually too narrow, so it needn't be nearer the real one than the gap without."], "caution": "The crystal's structure or ground state is in some doubt; see the notes after the results.", "structure": {"cell": {"a": 4.817, "b": 6.874, "c": 9.112, "beta": 99.96}, "sites": [["Li", "2a", 0.1384, 0, 0.07], ["Li", "2a", 0.3186, 0.7825, 0.7727], ["Bi", "2a", 0.225, 0.6431, 0.3436], ["C", "2a", 0.4039, 0.6084, 0.0516], ["P", "2a", 0.2279, 0.152, 0.3842], ["O", "2a", 0.0754, 0.3233, 0.296], ["O", "2a", 0.1527, 0.6761, 0.062], ["O", "2a", 0.1409, 0.9693, 0.2892], ["O", "2a", 0.162, 0.1355, 0.5427], ["O", "2a", 0.4415, 0.0446, 0.8287], ["O", "2a", 0.45, 0.6864, 0.5951], ["O", "2a", 0.4882, 0.6067, 0.9278]], "relaxed_in": "r²SCAN", "starting_structure": "a calculated one from the Alexandria database"}, "values": {"r²SCAN_gap_without_the_coupling_eV": 4.39, "r²SCAN_gap_with_the_coupling_eV": 3.49, "valence_top_at": "near k = (0.22, 0.49, −0.47)", "conduction_bottom_at": "near k = (0.39, 0.39, 0)", "valence_spin_splitting_meV": 3, "conduction_spin_splitting_meV": 69, "conduction_spin_splitting_coefficient_α_eV_Å": 0.9}, "ground_state": {"method": "r²SCAN", "program": "dft", "energy_above_hull_meV_per_atom": 41, "magnetic_order": "none"}, "notes_on_the_results": {"notes": ["Without the coupling, neither edge is a threefold level that lies clear of the other bands, so no split-off energy is given.", "Spins at the valence edge: the band's two branches lie 2.6 meV apart. The edge is a valley away from the k-points at which time reversal makes them meet, so it has no linear coefficient. Of such points the band comes nearest to the edge at the zone-boundary point k = (0, 0.5, 0.5), 10.0 meV lower, near which its branches part by 2αk, with α of 0.11 eV Å along [0 1 0] and next to nothing across it.", "Spins at the conduction edge: the band's two branches lie 69 meV apart. The edge lies 0.179 Å⁻¹ from the zone-boundary point k = (0.5, 0.5, 0), where time reversal makes them meet, and 55 meV lower than the band there. Near that point they part by 2αk, with a linear coefficient α of 0.90 eV Å along [0 1 0] and next to nothing across it. The edge's offset is partly in a direction with less splitting, and parts the levels only as 0.102 Å⁻¹ would at the largest α. The spins keep mostly to one axis, along [0 1 0]. Their component along it makes up 100% of their squared length, with each direction of k weighted by its splitting squared. Rashba's pattern makes up 0% of the spins' squared length, with the same weights.", "The remaining notes are on the crystal's structure and ground state.", "Learned potentials relaxed some other structures of this formula and put them higher, and DFT didn't calculate them, so one may still be lower.", "Without spin–orbit coupling, a wide gap in r²SCAN of an oxide of Bi is typically within about 10% of the measured edge of absorption."]}, "run_times": {"this_property": ["r²SCAN+SOC single point with band energies (24 atoms, 36 k-points, with a search for the band edges over many further k-points): 2.0 min on 16 vCPUs (Intel Xeon)."]}}